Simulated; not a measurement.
{"formula": "Cu2GeSeS2", "space_group": "Imm2", "property": "effective masses", "method": {"name": "HSE06 with spin–orbit coupling and without phonons, as the bare bands' conductivity masses, averaged over each edge's carriers at 300 K", "program": "dft"}, "notes": ["Coordinates of k are in the reciprocal axes of the conventional cell.", "The remaining notes are on the crystal's structure and ground state.", "r²SCAN puts Cu's and Ag's filled d levels too high, so such a compound's gap is typically 0.6 to 1.1 eV too narrow, and can close."], "caution": "Some of these results are doubtful; see the notes after them.", "structure": {"cell": {"a": 3.83, "b": 11.264, "c": 5.378}, "sites": [["Cu", "4d", 0, 0.323, 0], ["Ge", "2a", 0, 0, 0.057], ["Se", "2b", 0, 0.5, 0.2689], ["S", "4d", 0, 0.1684, 0.2734]], "relaxed_in": "r²SCAN", "starting_structure": "a calculated one, made by putting other elements into a structure from the Materials Project or the Crystallography Open Database and relaxing it with the learned potential PET-OMat"}, "values": {"electron_mass_mₑ": 0.2, "electron_mass_in_the_lightest_direction_mₑ": 0.14, "electron_mass_in_the_heaviest_direction_mₑ": 0.35, "electron_density_of_states_mass_mₑ": 0.23, "effective_density_of_conduction_states_at_300_K_per_cm3": 2.7e+18, "hole_mass_mₑ": 0.52, "hole_mass_in_the_lightest_direction_mₑ": 0.24, "hole_mass_in_the_heaviest_direction_mₑ": 16, "hole_density_of_states_mass_mₑ": 1.1, "effective_density_of_valence_states_at_300_K_per_cm3": 2.9e+19}, "ground_state": {"method": "r²SCAN", "program": "dft", "energy_above_hull_meV_per_atom": 2, "magnetic_order": "none"}, "notes_on_the_results": {"notes": ["Electrons at 300 K, from the DFT code's levels in HSE06, with spin–orbit coupling. The sums are on a k-mesh of 81,920 points, which is filled where there are carriers. HSE06's levels were found at 370 distinct points, and give a gap of 0.70 eV. Of the electrons, 60% lie in one valley at Γ and 40% in two valleys near k = (0, 1, 0.29), 0.06 eV further from the gap.", "Over all their valleys, the conductivity mass is 0.14 mₑ along a, 0.22 along c and 0.35 along b, with a harmonic mean of 0.20. The density-of-states mass is 0.23 mₑ, and so the complexity factor is 1.2, which is that mass over the conductivity mass's harmonic mean in all three directions, both unrounded, to the power 3/2. Among the calculated states within 0.1 eV of the edge and the valleys within 0.2 eV, the next band lies at least 1.90 eV higher at the same wavevector.", "HSE06 can misplace one valley against another by 0.1 eV. The assured values, the least that are left with any one moved that far, though none beyond 0.2 eV is moved towards the edge, are 0.16 mₑ for the density-of-states mass and 0.9 for the complexity factor. With such a move either way, of the farther valleys too, or with none, the conductivity mass is estimated at 0.12 to 0.17 mₑ in whichever direction is then lightest, and 0.29 to 0.51 in the heaviest.", "By our limits, HSE06 was made self-consistent on a thinned k-mesh here. In our tests such a mesh left light masses up to 7% off where the direct gap was under 0.8 eV.", "Holes at 300 K, from the DFT code's levels in HSE06, with spin–orbit coupling. The sums are on a k-mesh of 10,080 points, which is filled where there are carriers. HSE06's levels were found at 136 distinct points, and give a gap of 0.70 eV. The holes lie in one valley at Γ. The valley that holds the edge is spread out in k, with states within 26 meV of the edge up to 0.25 Å⁻¹ from it.", "Over all their valleys, the conductivity mass is 0.24 mₑ along a, 0.69 along c and 16.2 along b, with a harmonic mean of 0.52. The density-of-states mass is 1.11 mₑ, and so the complexity factor is 3.1, which is that mass over the conductivity mass's harmonic mean in all three directions, both unrounded, to the power 3/2. Among the calculated states within 0.1 eV of the edge, the next band lies at least 0.18 eV lower at the same wavevector."], "on_the_method": {"known_error": "We have no test on so narrow a gap, and in our tests on 15 crystals without moments and with gaps over 1 eV, HSE06's electron masses were typically 10% from the measured ones, while holes' are less sure."}}, "run_times": {"this_property": ["HSE06 single point with band energies, 2 runs (6 atoms, 135 k-points): 21 s (bands at 6 k-points) and 23 s (bands at 4 k-points) on 16 vCPUs (AMD EPYC).", "HSE06 single point (6 atoms, 135 k-points): 45 s on 16 vCPUs (AMD EPYC).", "r²SCAN single point with band energies, 2 runs (6 atoms, 48 k-points, bands at 68 k-points): 13 s each on 4 vCPUs (AMD EPYC).", "HSE06+SOC single point with band energies, 35 runs (6 atoms, 72 k-points): from 87 s (bands at 1 k-point) to 4.8 min (bands at 21 k-points) on 16 vCPUs, summing to 92 min.", "Together these used 25 vCPU-hours."]}}